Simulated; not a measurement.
{"reaction": "SiH3(NEt2) + H2O → SiH3(OH) + HNEt2", "what": "Exchange of NEt2 in (diethylamino)silane with H2O, in the gas", "ligands": {"NEt2": "diethylamido", "OH": "hydroxo"}, "about": "Each species is calculated as one uncharged molecule in vacuum, in its lowest form found, whatever its form in a real solid, liquid or vapour. Molecules are chosen to fill series, and some have never been made.", "series": ["Exchange of X in SiH3X with H2O, in the gas", "Exchange of NEt2 in Si(NEt2)Z3 with H2O, in the gas", "Exchange of NEt2 in SiH3(NEt2) with a co-reactant, in the gas"], "method": {"program": "The DFT code, in Gaussian basis sets, with all electrons and scalar relativity (X2C).", "structures": "Shapes, conformers and spins were searched with the learned potential OrbMol-v2. The lowest few of each spin were then relaxed in PBE0-D3(BJ), which also gave the harmonic vibrations. That used x2c-TZVPPall on C and H, and the energies' basis on other atoms.", "energies": "Single points on those structures, each with a search for lower electronic states, in x2c-TZVPPall (quadruple zeta from K on) with added diffuse functions, and with no counterpoise correction. Open shells are unrestricted, and so is a singlet where that lowers it. Each species has the spin that is lowest in ωB97M-V, which is the main method. ωB97M(2) is a double hybrid.", "CCSD(T)": "On restricted Hartree–Fock orbitals, in x2c-TZVPPall, plus MP2's change on going to x2c-QZVPPall with added diffuse functions. Hf to Hg instead have cc-pwCVTZ-PP and cc-pwCVQZ-PP, with core potentials. The valence is correlated, with any shells just under it, and the rest is frozen. It isn't extrapolated to a complete basis.", "thermal_terms": "An ideal gas at 1 bar, of rigid rotors with PBE0-D3(BJ)'s unscaled harmonic vibrations. The entropy of modes under about 100 cm⁻¹ is damped by Grimme's formula. Only one conformer counts, so entropies and free energies of floppy molecules are rough. All the methods share these terms, and the spin–orbit shift.", "charges_and_bond_orders": "Intrinsic charges and spin populations come from the DFT code's own form of intrinsic atomic orbitals, and bond orders are Wiberg–Mayer indices in similar orbitals.", "spin_orbit_coupling": "Only degenerate radicals' first-order lowering is counted, from their PBE0 orbitals, or for a free atom from the DFT code's built-in PBE atom."}, "check_against_measurements": "This reaction counts as unchecked, as the check had too few cases like it. On 30 measured exchange enthalpies (nearly all the mean, per ligand, of replacing all of a centre's halides, methyls or hydrides with HF or water), ωB97M-V is off by a mean of 5 kJ/mol (11%), and passes the marks that were set beforehand.", "check_of_the_search": "Of 139 random reactions that were searched again, with 2.5 times the effort and other random starts, 0 of 263 species and 2 of 32 saddles came out over 4 kJ/mol lower. The largest fall in a barrier was 41 kJ/mol (13%). The reaction enthalpies moved by a mean of 0.1 kJ/mol (0.04%). That leaves out 1 whose repeat hadn't ended.", "products_less_reactants": {"enthalpy_at_298_K_kJ_per_mol": {"ωB97M-V": -41.3, "PBE0-D3(BJ)": -37.8, "r²SCAN-D4": -44.7, "ωB97M(2)": -41.2, "CCSD(T)": -40.8}, "agreement": "The 5 values agree on its sign. They span 7 kJ/mol, or 17% of ωB97M-V's.", "its_parts_kJ_per_mol": {"ωB97M-V electronic energy": -43.3, "spin–orbit shift": 0.0, "PBE0-D3(BJ) zero-point energy": 5.3, "heating to 298 K": -3.3}, "PBE0-D3(BJ)_entropy_at_298_K_J_per_mol_K": 14, "ωB97M-V_Gibbs_energy_at_1_bar_kJ_per_mol": {"298 K": -45, "500 K": -49, "700 K": -53}, "D3(BJ)_dispersion's_part_of_PBE0's_value_kJ_per_mol": 9.6}, "barrier": {"path": "One step, in the reactant's spin, in which one molecule of the co-reactant binds to the centre, and passes a hydrogen to the leaving ligand's donor atom. No other mechanism was searched, and one may be faster. Any complex of the two reactants isn't calculated here. Where a Lewis acid meets a base such as NH3 or H2O, the barrier from their complex can be higher by 100 kJ/mol or more.", "search": "It's the lowest found in 32 tries with the learned potential OrbMol-v2, refined in PBE0-D3(BJ). Only the potential's own saddle, which lies close by, was followed downhill to both sides.", "check_against_measurements": "This kind of step is unchecked, as the check had no such case. A check on 9 measured activation energies (of β-hydride elimination from alkyls of B, Al and Ga, and of the decay of SiH4, Si2H6 and GeH4) missed its marks, as only 5 gave a saddle in PBE0. With ωB97M-V added for such saddles, 9 of the same cases give one, and ωB97M-V is off by a mean of 10 kJ/mol (6.3%), and most on Si2H6, whose saddle lies under its products. Its changes between like molecules are 83% off, and too few are clear for a verdict.", "from_the_separate_reactants_to_the_saddle_without_tunnelling": {"enthalpy_at_298_K_kJ_per_mol": {"ωB97M-V": 62.5, "PBE0-D3(BJ)": 55.4, "r²SCAN-D4": 49.9, "ωB97M(2)": 65.8, "CCSD(T)": 67.9}, "agreement": "The 5 values agree on its sign. They span 18 kJ/mol, or 29% of ωB97M-V's.", "its_parts_kJ_per_mol": {"ωB97M-V electronic energy": 66.4, "spin–orbit shift": 0.0, "PBE0-D3(BJ) zero-point energy": 2.9, "heating to 298 K": -6.8}, "PBE0-D3(BJ)_entropy_at_298_K_J_per_mol_K": -169, "ωB97M-V_Gibbs_energy_at_1_bar_kJ_per_mol": {"298 K": 113, "500 K": 147, "700 K": 180}, "D3(BJ)_dispersion's_part_of_PBE0's_value_kJ_per_mol": -10.1}, "saddle_in_PBE0-D3(BJ)": {"imaginary_wavenumber_cm⁻¹": 1125, "breaking": [{"bond": "O–H", "length_Å": 1.245, "order": 0.38}, {"bond": "Si–N", "length_Å": 1.866, "order": 0.65}], "forming": [{"bond": "N–H", "length_Å": 1.244, "order": 0.46}, {"bond": "Si–O", "length_Å": 2.101, "order": 0.27}], "moving_hydrogen's_intrinsic_charge_e": 0.34, "centre's_intrinsic_charge_e": 0.78, "atoms_Å": "Si 0.000 0.000 0.000; H 1.004 -0.590 -0.923; H -1.431 -0.341 -0.155; H 0.030 1.432 -0.505; C 2.907 0.653 1.359; C 1.647 1.257 1.942; N 0.487 0.391 1.758; C -0.654 0.748 2.616; C -1.300 2.084 2.302; H 2.821 0.513 0.279; H 3.125 -0.317 1.811; H 3.757 1.312 1.540; H 1.775 1.423 3.016; H 1.459 2.233 1.482; H -1.388 -0.055 2.520; H -0.301 0.737 3.653; H -2.137 2.254 2.981; H -0.601 2.913 2.424; H -1.681 2.111 1.281; O 0.196 -1.798 1.069; H 0.606 -0.847 1.761; H 0.867 -2.384 0.719"}}, "rates": {"method": "Transition-state theory for this one path, with no tunnelling or recrossing, for a free precursor molecule in 100 Pa of the co-reactant. It's capped where the step or its reverse would outrun the collisions of hard spheres 5 Å across. Where the two bind by over about 90 kJ/mol, most of the precursor can be held as their complex, and reacts more slowly than this. It's the forward rate alone, in the high-pressure limit, so a small molecule at a reactor's pressure can be far slower, and a surface far faster. The rates aren't checked against measurements, and an error of 10 kJ/mol changes one 8-fold at 300 °C. The methods share their entropies, whose error can be tenfold too, and isn't in the spread.", "200 °C": {"log10_of_the_rate_per_s": {"ωB97M-V": -5.7, "PBE0-D3(BJ)": -4.9, "r²SCAN-D4": -4.3, "ωB97M(2)": -6.1, "CCSD(T)": -6.3}, "spread_across_methods_in_powers_of_ten": 2.0, "in_ωB97M-V": {"set_by": "the saddle", "ΔH_kJ_per_mol": 62, "log10_of_the_prefactor_of_exp(−ΔH/RT)_per_s": 1.2}}, "300 °C": {"log10_of_the_rate_per_s": {"ωB97M-V": -4.4, "PBE0-D3(BJ)": -3.7, "r²SCAN-D4": -3.2, "ωB97M(2)": -4.7, "CCSD(T)": -4.9}, "spread_across_methods_in_powers_of_ten": 1.6, "in_ωB97M-V": {"set_by": "the saddle", "ΔH_kJ_per_mol": 62, "log10_of_the_prefactor_of_exp(−ΔH/RT)_per_s": 1.3}}, "400 °C": {"log10_of_the_rate_per_s": {"ωB97M-V": -3.5, "PBE0-D3(BJ)": -2.9, "r²SCAN-D4": -2.5, "ωB97M(2)": -3.7, "CCSD(T)": -3.9}, "spread_across_methods_in_powers_of_ten": 1.4, "in_ωB97M-V": {"set_by": "the saddle", "ΔH_kJ_per_mol": 63, "log10_of_the_prefactor_of_exp(−ΔH/RT)_per_s": 1.4}}}, "species": [{"species": "SiH3(NEt2)", "name": "(diethylamino)silane", "formula": "C4H13NSi", "spin": "singlet", "starts_relaxed": {"by the learned potential": 32, "by DFT, until clearly higher": 3}, "in_PBE0-D3(BJ)": {"bonds_to_the_centre": [{"ligand": "H", "count": 2, "distances_Å": {"Si–H": 1.486}, "bond_order": 0.94, "relaxed_force_constant_N_per_m": 279, "ligand's_intrinsic_charge_e": -0.14}, {"ligand": "H", "count": 1, "distances_Å": {"Si–H": 1.497}, "bond_order": 0.89, "relaxed_force_constant_N_per_m": 264, "ligand's_intrinsic_charge_e": -0.17}, {"ligand": "NEt2", "count": 1, "distances_Å": {"Si–N": 1.716}, "bond_order": 0.9, "relaxed_force_constant_N_per_m": 422, "ligand's_intrinsic_charge_e": -0.33}], "angles_degrees": {"H–Si–H": [107, 111], "H–Si–N": [108, 116]}, "centre's_charge_e": {"intrinsic": 0.78, "Bader": 2.83}, "dipole_moment_D": 1.19, "highest_filled_level_eV": -6.34, "orbital_gap_eV": 6.12, "zero_point_energy_kJ_per_mol": 431.2, "entropy_at_298_K_J_per_mol_K": 389, "strongest_harmonic_infrared_bands_[cm⁻¹,km/mol]": [[972, 349], [1232, 136], [2149, 175], [2213, 217], [3125, 86]], "atoms_Å": "Si 0.000 0.000 0.000; H 1.128 -0.502 -0.828; H -1.266 -0.701 -0.338; H -0.195 1.442 -0.351; C 2.005 1.199 2.777; C 1.722 -0.152 2.136; N 0.367 -0.321 1.645; C -0.693 -0.312 2.636; C -0.598 -1.451 3.636; H 1.388 1.362 3.662; H 1.808 2.013 2.076; H 3.050 1.262 3.088; H 2.402 -0.301 1.293; H 1.956 -0.949 2.850; H -0.728 0.644 3.178; H -1.646 -0.389 2.105; H -1.461 -1.437 4.306; H -0.575 -2.414 3.122; H 0.296 -1.376 4.257"}}, {"species": "H2O", "name": "water", "formula": "H2O", "smiles": "O", "spin": "singlet"}, {"species": "SiH3(OH)", "name": "hydroxysilane", "formula": "H4OSi", "spin": "singlet", "starts_relaxed": {"by the learned potential": 24, "by DFT, until clearly higher": 3}, "in_PBE0-D3(BJ)": {"bonds_to_the_centre": [{"ligand": "H", "count": 3, "distances_Å": {"Si–H": 1.479}, "bond_order": 0.94, "relaxed_force_constant_N_per_m": 291, "ligand's_intrinsic_charge_e": -0.13}, {"ligand": "OH", "count": 1, "distances_Å": {"Si–O": 1.649}, "bond_order": 0.8, "relaxed_force_constant_N_per_m": 463, "ligand's_intrinsic_charge_e": -0.46}], "angles_degrees": {"H–Si–H": [108, 110], "H–Si–O": [106, 112]}, "centre's_charge_e": {"intrinsic": 0.92, "Bader": 2.87}, "dipole_moment_D": 1.28, "highest_filled_level_eV": -8.76, "orbital_gap_eV": 8.26, "zero_point_energy_kJ_per_mol": 100.8, "entropy_at_298_K_J_per_mol_K": 258, "strongest_harmonic_infrared_bands_[cm⁻¹,km/mol]": [[196, 96], [846, 185], [986, 173], [2205, 253], [2254, 96]], "atoms_Å": "Si 0.000 0.000 0.000; H -0.034 -1.278 -0.745; H -1.348 0.300 0.552; H 0.952 -0.102 1.139; O 0.478 1.142 -1.089; H 0.560 2.045 -0.787"}}, {"species": "HNEt2", "name": "diethylamine", "formula": "C4H11N", "smiles": "CCNCC", "spin": "singlet"}], "run_times": ["search over shapes, conformers and spins, with the learned potential OrbMol-v2, 4 runs (3 to 19 atoms): 11 to 100 s each on 4 vCPUs (AMD EPYC).", "PBE0-D3(BJ) relaxations and vibrations, in the DFT code (19 atoms): 48 s on 8 vCPUs (AMD EPYC).", "single points in four functionals, with PBE0's charges and bond orders, in the DFT code, 2 runs (19 to 22 atoms): 47 to 107 s each on 8 vCPUs (AMD EPYC).", "PBE0-D3(BJ) relaxations and vibrations, in the DFT code, 3 runs (3 to 16 atoms): 7 to 40 s each on 4 vCPUs (AMD EPYC).", "single points in four functionals, with PBE0's charges and bond orders, in the DFT code, 3 runs (3 to 16 atoms): 13 to 66 s each on 4 vCPUs (AMD EPYC).", "CCSD(T) in a triple-zeta basis, and MP2 in a quadruple-zeta one, in the DFT code, 3 runs (16 to 22 atoms): 30 to 370 s each on 16 vCPUs (AMD EPYC).", "CCSD(T) in a triple-zeta basis, and MP2 in a quadruple-zeta one, in the DFT code, 2 runs (3 to 6 atoms): 3 to 5 s each on 4 vCPUs (AMD EPYC).", "search for the saddle point, with the learned potential OrbMol-v2 (22 atoms): 365 s on 4 vCPUs (AMD EPYC).", "PBE0-D3(BJ) saddle search and vibrations, in the DFT code (22 atoms): 109 s on 8 vCPUs (AMD EPYC)."]}